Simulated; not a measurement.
{"formula": "Fe2Pt9In", "space_group": "P4/mmm", "property": "magnetocrystalline anisotropy and orbital moments", "method": {"name": "r²SCAN with spin–orbit coupling, in the projected form, by second variation, summed by tetrahedra", "program": "dft", "known_error": "On 20 ferromagnetic metals in our tests, given their measured structures and orders, it had the measured easy direction for 16 and the anisotropy constant within a factor of two for 10, but another order can reverse its sign. r²SCAN has no unique form for spins that can tilt. On 60 random magnets with small cells, in the DFT code but with smearing, older PAW data and coarser k-meshes, the spin–orbit part in its multicollinear form, which we trust less, differed from the projected form's by a median of 21%, and had the other sign for 6. In the projected form, second variation came within 10% of self-consistent runs for 56 of the 58 of those that had both."}, "notes": ["In the calculated order, spins are opposed in all of the Fe–Fe pairs at 3.82 Å and in none at 3.94 Å. The real crystal's pattern can be another.", "With so heavy an element, second variation can be a third off a self-consistent result.", "The anisotropy is for 0 K, and includes the dipolar energy. We haven't tested the orbital moments against measurements.", "An element's sites are numbered as they come in the structure.", "The remaining notes are on the crystal's structure and ground state.", "r²SCAN can give a metal moments that are too large, or that the real one lacks, and can choose the wrong order."], "structure": {"cell": {"a": 3.941, "c": 11.722}, "sites": [["Fe", "2g", 0, 0, 0.3371], ["Pt", "1c", 0.5, 0.5, 0], ["Pt", "2e", 0, 0.5, 0.5], ["Pt", "2h", 0.5, 0.5, 0.3381], ["Pt", "4i", 0, 0.5, 0.1779], ["In", "1a", 0, 0, 0]], "relaxed_in": "r²SCAN", "starting_structure": "a calculated one from the Alexandria database"}, "values": {"anisotropy_constant_MJ_per_m3": -0.43, "anisotropy_energy_meV_per_magnetic_atom": -0.24, "easy_plane_at_right_angles_to": "c", "direction_is_clear_of_the_k_point_error": true, "orbital_moments_μB": {"spins along c": {"Fe": 0.061, "Pt3": 0.046, "Pt4": 0.043}, "spins along a": {"Fe": 0.056, "Pt3": 0.029, "Pt4": 0.046}}}, "ground_state": {"method": "r²SCAN", "program": "dft", "energy_above_hull_meV_per_atom": 0, "magnetic_order": "antiferromagnetic"}, "notes_on_the_results": {"notes": ["Spin–orbit coupling is added to the collinear state by second variation. In r²SCAN the spin moments within atomic spheres are Fe ±3.62, Pt3 ±0.23, Pt4 ±0.21 μB.", "The spins lie in the plane at right angles to c. Along c they cost 0.244 meV per magnetic atom more, so K = −0.43 MJ/m³, to within about 0.14 from the k-points and how they are summed.", "In meV per magnetic atom, the energy along a less that along c is made of −0.263 from spin–orbit coupling in second variation with smearing, +0.120 from removing the smearing and −0.101 from the dipolar fields between the atoms (without a sample's shape). Half the change in each element's spin–orbit energy is Fe +0.073, Pt −0.799, In +0.034. That splits what two elements cause together equally between them, and would add up to the first part if second order were exact. Here the shares add up to −0.692, which is far from it, so they are at best a rough guide to which element causes the anisotropy.", "Orbital moments are means over a site's atoms, projected on orthogonalised (Löwdin) atomic orbitals, in second variation, and positive where parallel to the atom's spin.", "The dipolar part is summed over the spin density of the run without spin–orbit coupling. It leaves out each atom's field on itself, taking an atom to be all the points that lie nearest to it.", "In its projected form, r²SCAN sees the spin density only along the direction that is being tested, so a tilt of the spins away from that direction has no exchange field.", "By the DFT code's own check, second variation's spin–orbit part may be off even in sign, through terms of higher order in the coupling or too coarse a k-mesh.", "The finest k-mesh has 5,400 points. The directions' energies are summed on it by tetrahedra, which have no smearing but converge more slowly with the k-mesh. The density, the spin and orbital moments and the elements' shares have a Gaussian smearing of 0.1 eV. The PAW data and the cutoff, of 627 eV, are the defaults of the DFT code."]}, "run_times": {"this_property": ["r²SCAN single point (12 atoms, 200 k-points, spin-polarised): 38 s on 8 vCPUs (Intel Xeon).", "NumPy and SciPy, dipolar sum over the spin density: 7 s on 8 vCPUs (Intel Xeon).", "r²SCAN single point with force-theorem magnetic anisotropy, continued from the converged state, 2 runs (12 atoms, 200 k-points, spin-polarised): 7.4 min (1,600-point k-mesh for the non-self-consistent bands) and 50 min (5,400-point k-mesh for the non-self-consistent bands) on 8 vCPUs (Intel Xeon).", "Together these used 7.7 vCPU-hours."]}}